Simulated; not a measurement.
{"series": "Capture at the levels of As_Si–Sn_Si in α-quartz SiO₂", "what_changes": "the charge", "about": "These values are gathered from the members' own records, and the series may have further members that aren't given here. A pair of members is compared in the methods that have both. The methods disagree on it if two put it in opposite orders, each by more than any stated margin, and it's otherwise too close to tell if one is within that margin. Signs are counted likewise. A percentage is null where the mean size is within the margin. Agreement between methods doesn't show that they're right.", "quantities": [{"quantity": "the level above the valence band, in eV", "methods_and_checks": ["DFT, in supercells of 120 to 224 sites, with the screened hybrid HSE06, r²SCAN with 1/ε∞ of exact exchange (DD-r²SCAN), the middle-range hybrid HISS and plain r²SCAN. Each has its own band edges and its own curves, along the line between the two charges' minima. A small v is a vacancy. HSE06's levels passed their lab check, missing 55 measured ones, mostly in Si, Ge and GaN, by 0.13 eV on average (10% of the gap), while HISS's and r²SCAN's failed it. HSE06's differences within a host missed by 0.14 eV, nearly their own mean size, its only three in oxides were about 0.4 eV too shallow, and no gate oxide or silicon nitride was checked."], "members": [{"member": "(+1/0)", "note": "0 is never the stable charge. Its own record has further notes.", "HSE06": 4.39, "DD-r²SCAN": 6.19, "HISS": 5.25, "r²SCAN": 3.33}, {"member": "(0/-1)", "note": "0 is never the stable charge. Its own record has further notes.", "HSE06": 3.8, "DD-r²SCAN": 5.57, "HISS": 4.47, "r²SCAN": 2.91}], "agreement": {"margin": 0.03, "all methods": {"on_each_member's_sign": {"agree": 2, "disagree": 0}, "on_each_pair's_order": {"disagree": 0}}, "DD-r²SCAN against HSE06": {"on_each_member's_sign": {"agree": 2, "disagree": 0}, "on_each_pair's_order": {"disagree": 0}, "mean_difference": 1.79, "mean_absolute_difference_as_percent_of_the_mean_size": 43.6, "mean_absolute_difference_in_changes_between_members_as_percent_of_their_mean_size": 5.1}, "HISS against HSE06": {"on_each_member's_sign": {"agree": 2, "disagree": 0}, "on_each_pair's_order": {"disagree": 0}, "mean_difference": 0.765, "mean_absolute_difference_as_percent_of_the_mean_size": 18.7, "mean_absolute_difference_in_changes_between_members_as_percent_of_their_mean_size": 32.2}, "r²SCAN against HSE06": {"on_each_member's_sign": {"agree": 2, "disagree": 0}, "on_each_pair's_order": {"disagree": 0}, "mean_difference": -0.975, "mean_absolute_difference_as_percent_of_the_mean_size": 23.8, "mean_absolute_difference_in_changes_between_members_as_percent_of_their_mean_size": 28.8}}}, {"quantity": "the mean of the two charges' relaxation energies, in eV", "methods_and_checks": ["DFT, in supercells of 120 to 224 sites, with the screened hybrid HSE06, r²SCAN with 1/ε∞ of exact exchange (DD-r²SCAN), the middle-range hybrid HISS and plain r²SCAN. Each has its own band edges and its own curves, along the line between the two charges' minima. A small v is a vacancy. These missed their lab check: 20 in HSE06, mostly in GaN, were too large by 0.17 eV on average (53% of their mean), as an offset and not a factor, though changes within a host were good to 28%."], "members": [{"member": "(+1/0)", "note": "0 is never the stable charge. Its own record has further notes.", "HSE06": 2.42, "DD-r²SCAN": 2.82, "HISS": 2.74, "r²SCAN": 2.26}, {"member": "(0/-1)", "note": "0 is never the stable charge. Its own record has further notes.", "HSE06": 1.97, "DD-r²SCAN": 2.29, "HISS": 2.22, "r²SCAN": 1.82}], "agreement": {"margin": 0.03, "all methods": {"on_each_member's_sign": {"agree": 2, "disagree": 0}, "on_each_pair's_order": {"disagree": 0}}, "DD-r²SCAN against HSE06": {"on_each_member's_sign": {"agree": 2, "disagree": 0}, "on_each_pair's_order": {"disagree": 0}, "mean_difference": 0.36, "mean_absolute_difference_as_percent_of_the_mean_size": 16.4, "mean_absolute_difference_in_changes_between_members_as_percent_of_their_mean_size": 17.8}, "HISS against HSE06": {"on_each_member's_sign": {"agree": 2, "disagree": 0}, "on_each_pair's_order": {"disagree": 0}, "mean_difference": 0.285, "mean_absolute_difference_as_percent_of_the_mean_size": 13.0, "mean_absolute_difference_in_changes_between_members_as_percent_of_their_mean_size": 15.6}, "r²SCAN against HSE06": {"on_each_member's_sign": {"agree": 2, "disagree": 0}, "on_each_pair's_order": {"disagree": 0}, "mean_difference": -0.155, "mean_absolute_difference_as_percent_of_the_mean_size": 7.1, "mean_absolute_difference_in_changes_between_members_as_percent_of_their_mean_size": 2.2}}}, {"quantity": "the classical barrier to capturing a hole, in eV, where the level is in the gap and the curves give one under 2.5", "methods_and_checks": ["DFT, in supercells of 120 to 224 sites, with the screened hybrid HSE06, r²SCAN with 1/ε∞ of exact exchange (DD-r²SCAN), the middle-range hybrid HISS and plain r²SCAN. Each has its own band edges and its own curves, along the line between the two charges' minima. A small v is a vacancy. These missed their lab check: half of 16 in HSE06 were 0.12 to 2.3 eV where the measured activation energy is under 0.09, so a high one doesn't show that the real capture is slow."], "members": [{"member": "(+1/0)", "note": "0 is never the stable charge. Its own record has further notes.", "HSE06": 0.36, "DD-r²SCAN": 1.48, "HISS": 0.64, "r²SCAN": 0.07}, {"member": "(0/-1)", "note": "0 is never the stable charge. Its own record has further notes. HSE06's rests on an extended curve."}]}]}